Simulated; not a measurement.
{"formula": "Ca2PtInO6", "space_group": "P2_1/c", "property": "band gap", "method": {"name": "HSE06, without phonons or spin–orbit coupling", "program": "dft", "known_error": "We have no test on such magnets, and in our tests on 44 magnetic insulators of 3d metals HSE06 missed the measured gap by 0.7 eV on average."}, "notes": ["The least direct gap is taken within one spin.", "HSE06 with spin–orbit coupling isn't set up here for magnets.", "Spin–orbit coupling, which is left out, may change this gap.", "Coordinates of k are in the reciprocal axes of the conventional cell.", "The remaining notes are on the crystal's structure and ground state.", "Without a U, r²SCAN can turn an insulating oxide or halide with moments into a metal.", "r²SCAN can give a metal moments that are too large, or that the real one lacks, and can choose the wrong order."], "caution": "Some of these results are doubtful; see the notes after them.", "values": {"band_gap_eV": 0.31, "gap_type": "indirect", "valence_top_at": "zone-boundary point k = (0.5, 0, 0)", "conduction_bottom_at": "Γ", "least_direct_gap_eV": 0.7, "least_direct_gap_at": "zone-boundary point k = (0.5, 0, 0)", "band_gap_with_spin_orbit_eV": null, "sizes_of_the_largest_moments_within_atomic_spheres_μB": {"Pt": 0.39}}, "structure": {"cell": {"a": 5.479, "b": 5.702, "c": 9.538, "beta": 124.68}, "sites": [["Ca", "4e", 0.233, 0.0617, 0.75], ["Pt", "2a", 0, 0, 0], ["In", "2d", 0.5, 0, 0.5], ["O", "4e", 0.1217, 0.2087, 0.4407], ["O", "4e", 0.2391, 0.6892, 0.444], ["O", "4e", 0.3495, 0.0417, 0.239]], "relaxed_in": "r²SCAN", "starting_structure": "a calculated one from the Alexandria database"}, "ground_state": {"method": "r²SCAN", "program": "dft", "energy_above_hull_meV_per_atom": 52, "band_gap_eV": 0.0, "band_gap_with_spin_orbit_eV": 0.0, "magnetic_order": "ferromagnetic", "kind_of_order_is_decided_in_this_method": false}, "notes_on_the_results": {"notes": ["Both edges belong to the minority spin.", "HSE06 can hold up moments and open a false gap in a compound of a 4d or 5d metal that is really a metal, as many ruthenates and molybdates are.", "The remaining notes are on the crystal's structure and ground state.", "The magnetic order is undecided, since the lowest states are too close to rank with confidence.", "The moments vanish in a run with spin–orbit coupling, so the magnetic order that is given may exist only without it."]}, "run_times": {"this_property": ["HSE06 single point with band energies, 2 runs (20 atoms, 75 k-points, spin-polarised): 1.8 min (bands at 7 k-points) and 2.1 min (bands at 14 k-points) on 16 vCPUs (AMD EPYC).", "PBEsol+U single point (20 atoms, 12 k-points, spin-polarised): 16 s on 4 vCPUs (AMD EPYC).", "HSE06 single point (20 atoms, 75 k-points, spin-polarised): 91 s on 16 vCPUs (AMD EPYC).", "Together these used 88 vCPU-minutes."]}}